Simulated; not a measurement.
{"formula": "As2Se3", "space_group": "P2_1/c", "property": "a dopant's or impurity's charge states, levels and formation energy", "of": {"defect": "K on As's site", "site": ["As", "4e", 0.3747, 0.1973, 0.7645]}, "series": ["Guests on As's site in As2Se3 (P2_1/c)", "K on As's site in different crystals"], "results": {"r²SCAN+rVV10": {"method": {"name": "r²SCAN+rVV10 supercell at one k-point, searched from several starting structures in PBEsol, corrected for its size, and set against HSE06's band edges, with the energies of the states that are stable or nearly so from a larger supercell of 120 atoms at four k-points", "program": "VASP 6.6.1 for the supercells and the alignment of the band edges, and our DFT code for the host's permittivities, gap in HSE06 and competing phases, with our own scripts for the search, the relaxations and the size correction", "known_error": "As it's run here, against 16 measured levels of s and p elements on a site (12 in Si or Ge), this method was 0.09 eV off on average, or 7% of the gap (34% at worst), where guessing mid-gap is 31% off. That passed our mark. It gave no value for 2 more. The tests of the method as it's run here weren't blind: the calculation, and our rules for which values count, were refined after results on those cases had been seen, though nothing was fitted to them. Formation energies were checked only for 8 interstitial 3d metals in Si, and were 0.43 eV (16%) from measured ones on average, and mostly too low.", "formation_energies": "They are VASP's, all raised by 0.01 eV, which is our DFT code's difference from it on single points at a charge of 0, each with its own elements. That is because VASP's PAW files here are lighter."}, "values": {"host_band_gap_in_HSE06_eV": 2.0, "stable_charges": [0, -2], "further_charges_may_be_stable": true, "transition_levels": [{"charges": "0/-2", "above_valence_band_eV": 1.27}], "formation_energy_with_fermi_level_at_valence_band_top_eV": {"0": 1.0, "-2": 3.54}, "formation_energy_with_fermi_level_in_mid_gap_eV": 1.0, "growth_for_these_energies": {"favours_the_defect": "most", "chemical_potentials_from_elements_at_0_K_eV": {"K": -2.52, "As": -0.34}, "in_equilibrium_with": ["elemental Se", "solid KAs₂Se₄ (structure by analogy)"]}}, "bader_charges": {"method": "Bader's partition of r²SCAN+rVV10's density in our DFT code, on VASP's structures and spins, in units of e. They are usually much smaller than formal charges.", "by_the_cell's_charge": {"0": {"guest": 0.8, "atom_that_it_replaces": 0.55, "nearest_neighbours": [{"element": "As", "count": 1, "mean_charge": 0.47, "in_the_perfect_crystal": 0.53}, {"element": "Se", "count": 8, "mean_charge": -0.42, "in_the_perfect_crystal": -0.36}]}, "−2": {"guest": 0.78, "atom_that_it_replaces": 0.55, "nearest_neighbours": [{"element": "As", "count": 1, "mean_charge": 0.43, "in_the_perfect_crystal": 0.53}, {"element": "Se", "count": 8, "mean_charge": -0.49, "in_the_perfect_crystal": -0.36}]}}}, "second_code": {"method": "Our DFT code repeated the stable states in r²SCAN+rVV10 as single points on VASP's structures and spins, with its own PAW files and its own energies of the elements. It then searched each for a lower electronic state, with the spin free and the atoms held. The structures, the band edges, any change in a larger supercell and any hydrogen-like estimate are taken from the first calculation, so those aren't checked.", "levels_above_valence_band": {"(0/−2)": {"VASP_eV": 1.27, "dft_eV": 1.29, "difference_as_percent_of_the_gap": 0.7}}, "formation_energy_from_the_elements_in_mid_gap": {"VASP_eV": -1.19, "dft_eV": -1.18, "difference_as_percent": 0.7}, "search_by_charge": {"0": "It found no state more than 0.05 eV lower.", "−2": "It found no state more than 0.05 eV lower."}}}, "HSE06": {"method": {"name": "HSE06 supercell at one k-point, with the atoms relaxed from where r²SCAN+rVV10 left them after a search in PBEsol, and corrected for its size, with r²SCAN+rVV10's changes of energy in a larger supercell of 120 atoms at four k-points", "program": "Our DFT code, after the semilocal runs in VASP 6.6.1, with our own scripts for the search, the relaxations and the size correction", "known_error": "As it's run here, against 18 measured levels of s and p elements on a site (13 in Si or Ge), this method was 0.08 eV off on average, or 9% of the gap (36% at worst), and mostly too high, where guessing mid-gap is 32% off. That passed our mark. The tests of the method as it's run here weren't blind: the calculation, and our rules for which values count, were refined after results on those cases had been seen, though nothing was fitted to them."}, "values": {"host_band_gap_eV": 2.04, "stable_charges": [0, -2], "further_charges_may_be_stable": true, "transition_levels": [{"charges": "0/-2", "above_valence_band_eV": 1.43, "below_conduction_band_eV": 0.61}]}}, "DD-RSH-CAM": {"method": {"name": "DD-RSH-CAM supercell at one k-point, with the atoms relaxed from where r²SCAN+rVV10 left them after a search in PBEsol, and corrected for its size, with r²SCAN+rVV10's changes of energy in a larger supercell of 120 atoms at four k-points", "program": "Our DFT code, after the semilocal runs in VASP 6.6.1, with our own scripts for the search, the relaxations and the size correction", "known_error": "As it's run here, against 16 measured levels of s and p elements on a site (13 in Si or Ge), this method was 0.10 eV off on average, or 10% of the gap (42% at worst), and mostly too high, where guessing mid-gap is 31% off. That passed our mark. It gave no value for 2 more. The tests of the method as it's run here weren't blind: the calculation, and our rules for which values count, were refined after results on those cases had been seen, though nothing was fitted to them."}, "values": {"host_band_gap_eV": 2.16, "stable_charges": [0, -2], "further_charges_may_be_stable": true, "transition_levels": [{"charges": "0/-2", "above_valence_band_eV": 1.49, "below_conduction_band_eV": 0.67}]}}}, "formation_energy_from_the_elements_in_mid_gap": {"about": "The guest comes from its element at 0 K, and any atom that it replaces returns to its own, so no compound limits their chemical potentials. The Fermi level is in the middle of HSE06's gap, and each method has its own lowest charge there. The elements have r²SCAN's structures and magnetic orders in each method, but for weak moments and moves worth under 0.05 eV, and any change that r²SCAN found in a larger supercell is added in each. Unless it's noted otherwise, the r²SCAN and rev-vdW-DF2 values are VASP's, shifted by our DFT code's difference from it on single points in r²SCAN. The HSE06 value comes from the same code and supercells as its levels, with no dispersion forces. The rev-vdW-DF2 value comes from single points in VASP on r²SCAN's structures and spins, at each charge within 0.5 eV of the lowest in r²SCAN. HSE06's and rev-vdW-DF2's formation energies haven't been checked against measurements.", "r²SCAN+rVV10": {"program": "VASP, shifted towards our DFT code", "charge": 0, "energy_eV": -1.18}, "HSE06": {"program": "our DFT code", "charge": 0, "energy_eV": -0.98, "by_charge_with_fermi_level_at_valence_band_top_eV": {"0": -0.98, "−2": 1.88}}, "rev-vdW-DF2": {"program": "VASP, shifted towards our DFT code", "charge": 0, "energy_eV": -1.04}, "agreement": {"on_the_sign": "they agree", "spread_eV": 0.2, "spread_as_percent_of_the_mean_size": 19}}, "explaining_quantities": {"about": "These are for the first supercell, and the charges that came out stable, except those whose energy is only an estimate. Each functional relaxes from the last one's structure, and stops once it's predicted to gain under 8 meV more (16 in r²SCAN, after its first step), so distances may be a few hundredths of an Å off its own minimum, or still the last one's. One k-point can split bonds that should be equal, by as much as 6% for a soft centre in a narrow gap, and so a splitting of that size doesn't show a real distortion. A guest's move off its site may be false too. Orbitals are Kohn–Sham ones at the supercell's one k-point, which misses the band edges, and count from that functional's own valence-band top with no correction for the cell's charge, so they aren't transition levels. The nearest atoms needn't all be bonded.", "host_band_edges_on_r²SCAN+rVV10's_structure_with_the_mean_potentials_aligned": {"r²SCAN+rVV10": {"valence_band_top_eV": 0.0, "conduction_band_bottom_eV": 1.48}, "HSE06": {"conduction_band_bottom_eV": 1.75}}, "host_static_permittivity_in_r²SCAN_principal_values": [7.4, 12.0, 14.9], "r²SCAN+rVV10": {"moments_and_shares": "within VASP's atomic spheres", "nearest_atoms_of_the_replaced_atom_Å": {"Se": [2.41, 2.42, 2.44]}, "by_charge": {"0": {"nearest_atoms_Å": {"Se": [3.12, 3.13, 3.19, 3.24, 3.29, 3.36, 3.65, 3.79], "As": [3.43]}, "guest_off_its_site_Å": 1.09, "largest_move_of_a_host_atom_Å": 1.27, "the_cell's_moment_μB": 0, "highest_filled_orbital": {"eV": 0.14, "percent_on_the_guest": 1}, "lowest_empty_orbital": {"eV": 1.56, "percent_on_the_guest": 0}}, "-2": {"nearest_atoms_Å": {"Se": [3.09, 3.11, 3.2, 3.24, 3.29, 3.32, 3.36, 3.67], "As": [3.25]}, "guest_off_its_site_Å": 0.87, "largest_move_of_a_host_atom_Å": 0.59, "the_cell's_moment_μB": 0, "highest_filled_orbital": {"eV": 0.4, "percent_on_the_guest": 1}, "lowest_empty_orbital": {"eV": 1.59, "percent_on_the_guest": 0}}}}, "HSE06": {"moments_and_shares": "Hirshfeld's and Voronoi's, in our DFT code", "nearest_atoms_of_the_replaced_atom_Å": {"Se": [2.4, 2.41, 2.43]}, "by_charge": {"0": {"nearest_atoms_Å": {"Se": [3.15, 3.15, 3.18, 3.24, 3.32, 3.39, 3.68, 3.82], "As": [3.44]}, "guest_off_its_site_Å": 1.07, "largest_move_of_a_host_atom_Å": 1.3, "the_cell's_moment_μB": 0, "highest_filled_orbital": {"eV": 0.19, "percent_on_the_guest": 2}, "lowest_empty_orbital": {"eV": 2.14, "percent_on_the_guest": 0}}, "-2": {"nearest_atoms_Å": {"Se": [3.1, 3.13, 3.19, 3.22, 3.35, 3.36, 3.42, 3.69], "As": [3.3]}, "guest_off_its_site_Å": 0.82, "largest_move_of_a_host_atom_Å": 0.62, "the_cell's_moment_μB": 0, "highest_filled_orbital": {"eV": 0.46, "percent_on_the_guest": 1}, "lowest_empty_orbital": {"eV": 2.16, "percent_on_the_guest": 0}}}}, "DD-RSH-CAM": {"moments_and_shares": "Hirshfeld's and Voronoi's, in our DFT code", "nearest_atoms_of_the_replaced_atom_Å": {"Se": [2.4, 2.41, 2.43]}, "by_charge": {"0": {"nearest_atoms_Å": {"Se": [3.14, 3.15, 3.18, 3.23, 3.31, 3.38, 3.67, 3.81], "As": [3.43]}, "guest_off_its_site_Å": 1.07, "largest_move_of_a_host_atom_Å": 1.29, "the_cell's_moment_μB": 0, "highest_filled_orbital": {"eV": 0.18, "percent_on_the_guest": 2}, "lowest_empty_orbital": {"eV": 2.28, "percent_on_the_guest": 0}}, "-2": {"nearest_atoms_Å": {"Se": [3.1, 3.12, 3.19, 3.22, 3.34, 3.36, 3.42, 3.69], "As": [3.3]}, "guest_off_its_site_Å": 0.83, "largest_move_of_a_host_atom_Å": 0.61, "the_cell's_moment_μB": 0, "highest_filled_orbital": {"eV": 0.44, "percent_on_the_guest": 1}, "lowest_empty_orbital": {"eV": 2.29, "percent_on_the_guest": 0}}}}}, "structure": {"host": {"relaxed_in": "r²SCAN+rVV10", "relaxed_by": "our DFT code", "cell": {"a": 4.322, "b": 9.996, "c": 12.807, "beta": 109.2}, "sites": [["As", "4e", 0.108, 0.1757, 0.4892], ["As", "4e", 0.3747, 0.1973, 0.7645], ["Se", "4e", 0.1281, 0.6193, 0.5974], ["Se", "4e", 0.3178, 0.0911, 0.3468], ["Se", "4e", 0.4401, 0.702, 0.3782]], "starting_structure": "a measured one from the Crystallography Open Database"}, "defect_in_r²SCAN+rVV10": {"supercell_vectors_Å": [[0.0, 9.996, 0.0], [0.104, 0.0, 12.094], [12.967, 0.0, 0.006]], "the_16_nearest_atoms_from_the_guest_by_charge_Å": {"0": [["Se", 1.98, -1.97, -1.4], ["Se", -2.6, 0.45, 1.68], ["Se", 0.16, 2.98, 1.12], ["Se", 1.88, 1.87, -1.87], ["Se", -0.06, -3.02, 1.29], ["Se", -2.39, -1.85, -1.47], ["As", 0.36, 0.8, -3.31], ["Se", 2.55, 0.54, 2.56], ["Se", -2.62, 2.1, -1.75], ["As", -1.67, 2.44, 2.7], ["As", -0.86, -2.78, -3.15], ["As", -4.12, 1.22, -0.04], ["As", 1.35, -4.09, -0.42], ["As", 2.2, 2.9, 2.49], ["Se", -0.53, 1.08, 4.33], ["As", 4.46, 1.14, 0.04]], "-2": [["Se", -2.38, 0.08, 1.97], ["Se", 2.51, -0.24, 1.83], ["Se", 2.15, 1.71, -1.63], ["Se", 0.2, 2.86, 1.51], ["As", 0.78, 0.54, -3.11], ["Se", -2.18, -2.19, -1.14], ["Se", 2.18, -2.26, -1.06], ["Se", -2.42, 1.83, -1.45], ["Se", 0.16, -3.29, 1.62], ["As", -1.47, 2.13, 2.98], ["As", -3.89, 0.89, 0.27], ["As", -0.62, -3.06, -2.83], ["As", 2.64, 1.79, 2.89], ["Se", -0.23, 0.71, 4.59], ["As", 1.54, -4.39, -0.07], ["As", 4.67, 0.7, 0.3]]}}}, "notes": {"on all the methods": ["Charges from 0 to −2 were calculated, in a supercell of 60 atoms whose images lie 10.0 Å apart. There, at one mean-value k-point, away from Γ, VASP relaxed 50 defect structures with PBEsol, and then, with r²SCAN+rVV10, the best at each charge that the defect held. A relaxation stops, often at its first step in the second functional, once it is predicted to gain under 4 meV more in the first or 8 meV in the second (16 after its first step), and that gain is counted. One that runs out of steps may have up to 50 meV left. The size correction (after Kumagai and Oba) uses a static permittivity of 7.4 to 14.9 by axis. Of the structures in PBEsol, 16 began from random distortions on the reported site, at charges of 0 and −2. Where PBEsol left other forms near the best there, the lowest few were relaxed in r²SCAN+rVV10 too. That stage found no clearly lower state that is counted. Since the first supercell's size can decide between close structures, two more of them, at a charge of 0, were relaxed in r²SCAN+rVV10 in a larger one too. No clearly lower state came of that. Each of two sites of As had its own search through the charges. The numbers here are for the site As2, on which the defect costs least in r²SCAN+rVV10, to within 0.05 eV, at a charge of 0.", "No run was made at a positive charge, since the search stops where PBEsol shows no level of the defect's own for more holes, so such a state isn't ruled out.", "The levels on the other site are only for information, and are from r²SCAN+rVV10's energies in the first supercell, counted from HSE06's valence-band top. On As1 it costs 0.26 eV more in mid-gap, and has (+2/0) at 0.43 eV; (0/−2) at 1.08 eV.", "This K has no valence electron left to give once the defect's charge is −2, so at 0 the further holes are on the host's atoms.", "Only the nearest neighbours are listed, so longer bonds may be left out.", "An element's sites are numbered in the order in which the structure lists them.", "Every value leaves out spin–orbit coupling, which in r²SCAN+rVV10 hardly changes the host's gap.", "The host was relaxed with its symmetry kept. On a coarser k-mesh that both codes took, VASP's gap with the supercell's PAW files differs from our DFT code's in HSE06 by −0.006 eV (−0.3%), and in DD-RSH-CAM by +0.011 eV (+0.5%).", "DD-RSH-CAM's share of exact exchange comes from the electronic permittivity in r²SCAN, and wasn't made self-consistent. Fitted to the screening in the random-phase approximation on r²SCAN's bands, its inverse range is 1.20 Å⁻¹.", "The search can still miss a lower structure. In 91 settled defects of a random sample, twelve further random starting structures at each charge that they held lowered the least energy at some Fermi level by over 0.1 eV in 11, in r²SCAN's first supercell. The median of those falls was 0.4 eV (17% of the gap), and the largest 1.9 eV. Counting unstable charges too, 27 of 424 states fell by over 0.1 eV. This record's values include no such further random structures.", "To scale any error here, 0.1 eV is 5% of this crystal's gap in HSE06. The tests and other runs of ours that the methods' notes cite mostly used earlier builds of the programs."], "on r²SCAN+rVV10": ["Aligned by the mean electrostatic potential, HSE06's valence-band top lies 0.25 eV below r²SCAN+rVV10's, and its conduction-band bottom 0.26 eV above r²SCAN+rVV10's, whose gap is 1.48 eV with the supercell's settings. Unless it is said below, a deep level stays put while those edges move, so its depth changes by that edge's shift.", "With r²SCAN+rVV10, VASP also relaxed the states that are stable or nearly so in a larger supercell, of 120 atoms whose images lie 15.7 Å apart, and corrected them likewise. That changed their energies by −0.02 eV at 0, +0.02 eV at −1, +0.06 eV at −1 with the hole trapped, −0.01 eV at −1 with the hole trapped in another way and −0.08 eV at −2. In that cell they and the perfect crystal were last relaxed with four k-points in place of one, which by itself changed their energies by up to 0.05 eV, except that a state with a trapped or a widely spread carrier kept one, and takes that change from a state without it. The results include those changes, while the structures and the relaxation that follows a capture are the first cell's. Any other charge takes the change of the nearest one that was repeated without a trapped carrier. Counting from the valence-band top, the first cell alone gave (0/−2) at 1.31 eV.", "The level (0/−2) takes more than one electron at once (negative U), and there the charge −1 lies 0.29 eV higher with its hole self-trapped (and its self-interaction taken out).", "At a charge of −2, it has 8 Se at 3.09 to 3.67 Å and 1 As at 3.25 Å, where As had 4 Se at 2.41 to 3.54 Å and 1 As at 3.34 Å, and lies 0.9 Å off the site. At a charge of 0, it has 8 Se at 3.12 to 3.79 Å and 1 As at 3.43 Å, where As had 5 Se at 2.41 to 3.54 Å and 1 As at 3.34 Å, and lies 1.1 Å off the site, and one Se atom has moved 1.3 Å away from the defect's site, and two Se have formed a bond of 2.39 Å.", "The following capture's numbers are only for information, and aren't settled, since one of its two states is never stable. At a charge of −1 the defect can capture an electron from the conduction-band bottom, which frees 1.01 eV. The atoms then move, by 5.3 amu^½ Å in mass-weighted distance, and give 0.21 eV to phonons, so the emission peaks at 0.80 eV. Of that relaxation, 0.06 eV is the correction for the cell's size, mostly for the ions' polarisation beyond it. The motion and its forces are only those within the cell. By the forces that set off that motion, the phonons' mean energy is 20 meV, and so the Huang–Rhys factor is 11. That makes the band 0.15 eV wide at half its height in the cold, and 0.25 eV at 300 K. The two states' parabolas cross 0.75 eV up, which is the classical barrier to capture without light. Any error in HSE06's gap passes into these energies. This capture is at the level (−1/−2), 0.99 eV above the valence-band top and 1.01 eV below the conduction-band bottom. That isn't among the levels above, since the state at a charge of −1 misses being stable by 0.29 eV where it comes nearest. In that state the hole traps itself. It is shared by two Se, which close from 4.00 to 3.79 Å and hold 43% and 18% of its orbital.", "With the Fermi level at the valence-band top, the formation energy is 2.56 eV at a charge of −1. By these runs that charge is never stable.", "With the Fermi level less than 0.23 eV below the conduction-band bottom its energy is below zero, so it would form until it had pushed the Fermi level back.", "The chemical potentials rest on energies at 0 K in r²SCAN+rVV10, by our DFT code, of the elements, the host and any competing phases, each relaxed within its symmetry and searched for lower magnetic states in small cells. Those phases were picked from lists of known and predicted crystals by earlier calculations and learned potentials' estimates, so one may have been missed. Unmeasured cells that seem to be only the host with a little of the guest weren't counted.", "The potentials depend on a compound of which our lists have no measured structure. If it isn't really so stable, the defect would usually cost less."], "on HSE06": ["Our DFT code then relaxed the perfect cell and four of the defect's structures in HSE06, on the same lattice but without dispersion forces. The perfect cell's atoms moved by up to 0.03 Å, which gained 0.11 eV, and the defect's structures were given the same moves beforehand. The valence-band top and the gap of 2.04 eV are HSE06's by our DFT code for the crystal's own cell, whose atoms were relaxed likewise, but on a k-mesh and with its symmetry kept. That widened the gap by 0.04 eV.", "At each structure's end our DFT code searched for a lower electronic state, with the net spin free. The atoms were held in that search, so it can miss a state that is lower only once they have moved. For the states that count it found none more than 0.03 eV lower.", "With r²SCAN+rVV10, VASP also relaxed the states that are stable or nearly so in a larger supercell, of 120 atoms whose images lie 15.7 Å apart, and corrected them likewise. That changed their energies by −0.02 eV at 0, −0.01 eV at −1 and −0.08 eV at −2. In that cell they and the perfect crystal were last relaxed with four k-points in place of one, which by itself changed their energies by up to 0.05 eV, except that a state with a trapped or a widely spread carrier kept one, and takes that change from a state without it. HSE06 wasn't run in that cell, and its energies at those charges are given the same changes. Any other charge takes the change of the nearest one that was repeated without a trapped carrier. Where its own hole is spread and not trapped, that state takes the change of the one without it.", "As the Fermi level rises through the gap, the defect's charge goes from 0 to −2. (0/−2) lies 1.43 eV above the valence-band top and 0.61 eV below the conduction-band bottom. It takes more than one electron at once (negative U), and there the charge −1 lies 0.46 eV higher. No positive state was found to be stable in the gap.", "Counting from the valence-band top, the study from r²SCAN+rVV10's energies, in HSE06's gap of 2.00 eV on r²SCAN's structure, has (0/−2) at 1.27 eV.", "At a charge of −2, it has 8 Se at 3.10 to 3.69 Å and 1 As at 3.30 Å, where As had 5 Se at 2.40 to 3.56 Å and 1 As at 3.35 Å, and lies 0.8 Å off the site. At a charge of 0, it has 8 Se at 3.15 to 3.82 Å and 1 As at 3.44 Å, where As had 5 Se at 2.40 to 3.56 Å and 1 As at 3.35 Å, and lies 1.1 Å off the site, and one Se atom has moved 1.3 Å away from the defect's site, and two Se have formed a bond of 2.36 Å.", "The defect's own relaxation in HSE06 gained 0.04 eV at 0, 0.02 eV at −1 and 0.04 eV at −2.", "The following capture's numbers are only for information, and aren't settled, since one of its two states isn't counted as stable. At a charge of −1 the defect can capture an electron from the conduction-band bottom, which frees 1.07 eV. The atoms then move, by 5.4 amu^½ Å in mass-weighted distance, and give 0.26 eV to phonons, so the emission peaks at 0.81 eV. Of that relaxation, 0.06 eV is the correction for the cell's size, mostly for the ions' polarisation beyond it. The motion and its forces are only those within the cell. By the forces that set off that motion, the phonons' mean energy is 20 meV, and so the Huang–Rhys factor is 13. That makes the band 0.17 eV wide at half its height in the cold, and 0.28 eV at 300 K. The two states' parabolas cross 0.64 eV up, which is the classical barrier to capture without light. Any error in HSE06's gap passes into these energies. This capture is at the level (−1/−2), 0.97 eV above the valence-band top and 1.07 eV below the conduction-band bottom. That isn't among the levels above, since the state at a charge of −1 misses being stable by 0.46 eV where it comes nearest. In that state, with one unpaired electron and 67% of the atoms' spin on two Se, it has 8 Se at 3.07 to 3.55 Å and 1 As at 3.31 Å, where As had 4 Se at 2.40 to 3.56 Å and 1 As at 3.35 Å, and lies 1.0 Å off the site."], "on DD-RSH-CAM": ["Our DFT code then relaxed the perfect cell and four of the defect's structures in DD-RSH-CAM, on the same lattice but without dispersion forces. The perfect cell's atoms moved by up to 0.03 Å, which gained 0.12 eV, and the defect's structures were given the same moves beforehand. The valence-band top and the gap of 2.16 eV are DD-RSH-CAM's by our DFT code for the crystal's own cell, whose atoms were relaxed likewise, but on a k-mesh and with its symmetry kept. That widened the gap by 0.04 eV. DD-RSH-CAM's share of exact exchange falls from 100% at short range to 11% at long range, which is the inverse of the crystal's electronic permittivity, and is half way between at 0.4 Å.", "At each structure's end our DFT code searched for a lower electronic state, with the net spin free. The atoms were held in that search, so it can miss a state that is lower only once they have moved. For the states that count it found none more than 0.03 eV lower.", "With r²SCAN+rVV10, VASP also relaxed the states that are stable or nearly so in a larger supercell, of 120 atoms whose images lie 15.7 Å apart, and corrected them likewise. That changed their energies by −0.02 eV at 0, −0.01 eV at −1 and −0.08 eV at −2. In that cell they and the perfect crystal were last relaxed with four k-points in place of one, which by itself changed their energies by up to 0.05 eV, except that a state with a trapped or a widely spread carrier kept one, and takes that change from a state without it. DD-RSH-CAM wasn't run in that cell, and its energies at those charges are given the same changes. Any other charge takes the change of the nearest one that was repeated without a trapped carrier. Where its own hole is spread and not trapped, that state takes the change of the one without it.", "As the Fermi level rises through the gap, the defect's charge goes from 0 to −2. (0/−2) lies 1.49 eV above the valence-band top and 0.67 eV below the conduction-band bottom. It takes more than one electron at once (negative U), and there the charge −1 lies 0.45 eV higher. No positive state was found to be stable in the gap.", "Counting from the valence-band top, the study from r²SCAN+rVV10's energies, in HSE06's gap of 2.0 eV, has (0/−2) at 1.27 eV. That puts (0/−2) 0.72 eV below HSE06's conduction-band bottom.", "At a charge of −2, it has 8 Se at 3.10 to 3.69 Å and 1 As at 3.30 Å, where As had 5 Se at 2.39 to 3.56 Å and 1 As at 3.35 Å, and lies 0.8 Å off the site. At a charge of 0, it has 8 Se at 3.14 to 3.81 Å and 1 As at 3.43 Å, where As had 5 Se at 2.39 to 3.56 Å and 1 As at 3.35 Å, and lies 1.1 Å off the site, and one Se atom has moved 1.3 Å away from the defect's site, and two Se have formed a bond of 2.36 Å.", "The defect's own relaxation in DD-RSH-CAM gained 0.04 eV at 0, 0.02 eV at −1 and 0.04 eV at −2.", "The following capture's numbers are only for information, and aren't settled, since one of its two states isn't counted as stable. At a charge of −1 the defect can capture an electron from the conduction-band bottom, which frees 1.12 eV. The atoms then move, by 5.4 amu^½ Å in mass-weighted distance, and give 0.26 eV to phonons, so the emission peaks at 0.86 eV. Of that relaxation, 0.06 eV is the correction for the cell's size, mostly for the ions' polarisation beyond it. The motion and its forces are only those within the cell. By the forces that set off that motion, the phonons' mean energy is 20 meV, and so the Huang–Rhys factor is 13. That makes the band 0.17 eV wide at half its height in the cold, and 0.28 eV at 300 K. The two states' parabolas cross 0.72 eV up, which is the classical barrier to capture without light. Any error in DD-RSH-CAM's gap passes into these energies. This capture is at the level (−1/−2), 1.04 eV above the valence-band top and 1.12 eV below the conduction-band bottom. That isn't among the levels above, since the state at a charge of −1 misses being stable by 0.45 eV where it comes nearest. In that state, with one unpaired electron and 68% of the atoms' spin on two Se, it has 8 Se at 3.07 to 3.55 Å and 1 As at 3.31 Å, where As had 4 Se at 2.39 to 3.56 Å and 1 As at 3.35 Å, and lies 1.0 Å off the site."]}, "run_times": ["HSE06 single point, with a search for lower states, in our DFT code, 2 runs (60 atoms): 105 to 222 s each on 8 vCPUs (AMD EPYC).", "HSE06 relaxation, with a search for lower states, in our DFT code (60 atoms): 16 s on one H200.", "HSE06 band edges of the host in our DFT code (20 atoms): 18 s on 16 vCPUs (AMD EPYC).", "HSE06 relaxation of the host's own cell in our DFT code (20 atoms): 133 s on 8 vCPUs (Intel Xeon).", "HSE06 band edges of the host in our DFT code (20 atoms): 52 s on 8 vCPUs (AMD EPYC).", "HSE06 relaxation, with a search for lower states, in our DFT code, 4 runs (60 atoms): 481 to 2,196 s each on 8 vCPUs (AMD EPYC, Intel Xeon).", "DD-RSH-CAM single point, with a search for lower states, in our DFT code, 2 runs (60 atoms): 170 to 384 s each on 8 vCPUs (AMD EPYC).", "DD-RSH-CAM relaxation, with a search for lower states, in our DFT code, 5 runs (60 atoms): 313 to 3,139 s each on 8 vCPUs (AMD EPYC, Intel Xeon).", "DD-RSH-CAM band edges of the host in our DFT code (20 atoms): 24 s on 16 vCPUs (AMD EPYC).", "DD-RSH-CAM relaxation of the host's own cell in our DFT code (20 atoms): 84 s on 8 vCPUs (AMD EPYC).", "DD-RSH-CAM band edges of the host in our DFT code (20 atoms): 127 s on 8 vCPUs (Intel Xeon).", "HSE06 single point of a reference in our DFT code, 2 runs (1 to 2 atoms): 9 to 28 s each on 8 vCPUs (AMD EPYC).", "r²SCAN+rVV10 single point, with a search for lower states, in our DFT code, 3 runs (60 atoms): 51 to 119 s each on 8 vCPUs (AMD EPYC).", "r²SCAN+rVV10 single point of a reference in our DFT code, 2 runs (1 to 2 atoms): 5 to 7 s each on 8 vCPUs (AMD EPYC, Intel Xeon)."]}